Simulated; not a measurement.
{"formula": "NiMnO2F2", "space_group": "P2/c", "property": "relaxed structure and formation energy", "method": {"name": "r²SCAN+U (U = 2.4 eV on Ni and 1.7 eV on Mn)", "program": "dft", "known_error": "On oxides and halides with a U in our tests, it missed measured formation enthalpies by 0.03 eV per atom and volumes by 1% on average. Its competing phases and elements may have used any of our builds. Put on one zero, their energies agreed within 0.13 meV per atom in nine of ten, but about one magnetic run in fifty ended in another state."}, "notes": ["A learned potential took the relaxation's first steps, and DFT finished it. No distortion of lower symmetry was looked for, except any that an order of spins or orbitals brings, so the crystal may be unstable against one.", "The hull is built from a list of measured and predicted phases of these elements, in the same method. Most of those were relaxed by a learned potential and then loosely by DFT, which in a few left the potential's cell as it was.", "The energies of the metals with a U, and of O₂, F₂ and Cl₂, each have a shift that is fitted to measured formation enthalpies.", "In our tests on fluorides of Cr and Co, the method favoured the metal's higher valence by about 0.2 eV per metal atom, which bears on the energy above the hull.", "The formation energy is relative to Ni's fitted energy, Mn's fitted energy, O₂'s fitted energy and F₂'s fitted energy.", "Our list of phases has no other structure of this formula, so none was compared.", "Its gap is called direct or indirect in the zone of the magnetic cell, which is twice as large as the crystal's primitive cell and folds its bands.", "In our tests on oxides, the gap in r²SCAN with a U missed measured ones by 0.5 eV on average, and was about as often too wide as too narrow.", "r²SCAN+U can choose the wrong magnetic order, or give one to a crystal that really has none."], "values": {"formation_energy_eV_per_atom": -2.03, "energy_above_hull_meV_per_atom": 42, "band_gap_eV": 2.26, "gap_is_direct": false, "least_direct_gap_eV": 2.35, "density_g_per_cm3": 5.03, "volume_Å3_per_atom": 10.11, "magnetic_order": "antiferromagnetic", "kind_of_order_is_decided_in_this_method": true, "net_moment_μB_per_formula_unit": 0.0, "dimensions_of_bonding": 3, "is_polar": false, "nearest_neighbours_Å": {"Mn–O": 1.81, "Ni–O": 1.97, "Mn–F": 1.98}, "neighbours": {"Ni": "2 O at 1.97 Å and 4 F (2 at 2.05 and 2 at 2.07 Å) [NiO₂F₄ octahedron, angles 80 to 102°]", "Mn": "4 O (2 at 1.81 and 2 at 1.87 Å) and 2 F at 1.98 Å [MnO₄F₂ octahedron, angles 82 to 96°]", "O": "2 Mn at 1.81 and 1.87 Å and 1 Ni at 1.97 Å", "F": "1 Mn at 1.98 Å and 2 Ni at 2.05 and 2.07 Å"}, "shortest_distances_of_other_pairs_Å": {"Mn–Mn": 2.78, "Ni–Ni": 3.07, "Ni–Mn": 3.33}, "lowest_mixture_of_other_formulas": [{"formula": "NiF2", "space_group": "P4_2/mnm", "share_of_atoms": 0.5, "formation_energy_eV_per_atom": -2.309, "structure_is_from": "the Materials Project"}, {"formula": "MnO2", "space_group": "P4_2/mnm", "share_of_atoms": 0.5, "formation_energy_eV_per_atom": -1.836, "structure_is_from": "the Materials Project"}], "energy_above_that_mixture_meV_per_atom": 42}, "structure": {"cell": {"a": 4.48, "b": 5.483, "c": 4.939, "beta": 89.86}, "sites": [["Ni", "2e", 0, 0.1668, 0.25], ["Mn", "2f", 0.5, 0.6163, 0.25], ["O", "4g", 0.2779, 0.3928, 0.4291], ["F", "4g", 0.2432, 0.1228, 0.9018]], "relaxed_in": "r²SCAN+U (U = 2.4 eV on Ni and 1.7 eV on Mn)", "before_relaxation": {"source": "a calculated one, made by putting other elements into a structure from the Materials Project or the Crystallography Open Database and relaxing it with the learned potential PET-OMat", "space_group": "P2/c", "cell": {"a": 4.547, "b": 5.581, "c": 5.002, "beta": 90.21}, "sites": [["Ni", "2e", 0, 0.1669, 0.25], ["Mn", "2f", 0.5, 0.6198, 0.25], ["O", "4g", 0.2769, 0.395, 0.428], ["F", "4g", 0.2419, 0.1207, 0.9055]]}}, "notes_on_the_results": {"notes": ["Through its 2 O and 4 F, Ni shares edges with 2 Ni, and corners with 8 Mn. Through its 4 O and 2 F, Mn shares edges with 2 Mn, and corners with 8 Ni.", "Occupations of the d shells' natural orbitals, out of 1 for each spin, with U = 1.7 eV on Mn and 2.4 eV on Ni: Ni, majority 1.00 × 3, 0.99 × 2 and minority 1.00, 0.99 × 2, 0.13, 0.10; Mn, majority 0.99 × 3, 0.48, 0.46 and minority 0.31, 0.30, 0.16, 0.13 × 2."]}, "run_times": {"relaxation_and_ground_state": ["The learned potential PET-OMat, first guess at the structure, which DFT may not use (12 atoms): 7 s on 4 vCPUs (Intel Xeon).", "r²SCAN+U single point, 20 runs: from 11 s (12 atoms, 72 k-points, light settings) to 26 s (24 atoms, 45 k-points, spin-polarised, light settings) on 4 vCPUs (AMD EPYC), summing to 5.6 min.", "r²SCAN+U single point, 14 runs (spin-polarised): from 7 s (24 atoms, 36 k-points, light settings) to 17 s (12 atoms, 300 k-points) on 16 vCPUs (AMD EPYC), summing to 2.2 min.", "r²SCAN+U relaxation, 2 runs (spin-polarised, 6 steps): 10 s (12 atoms, 72 k-points) and 22 s (24 atoms, 36 k-points) on 16 vCPUs (AMD EPYC).", "r²SCAN+U single point with band energies, 3 runs (24 atoms, 168 k-points, spin-polarised): from 16 s (bands at 25 k-points) to 28 s (bands at 120 k-points) on 16 vCPUs (AMD EPYC), summing to 71 s.", "Together these used 86 vCPU-minutes."]}}